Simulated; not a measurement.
{"formula": "Na2Pd(NO2)4", "space_group": "Pna2_1", "property": "effective masses", "method": {"name": "r²SCAN without spin–orbit coupling or phonons, as the bare bands' conductivity masses, averaged over each edge's carriers at 300 K", "program": "The DFT code and BoltzTraP2 26.3.1"}, "notes": ["A carrier's mass is the harmonic mean over directions.", "The distance to the next band is the least at one k-point, among the states within 0.1 eV of the edge.", "Values are capped at 50 mₑ. A heavier mass is only rough, and the interpolation's noise can make it far too light.", "Coordinates of k are in the reciprocal axes of the conventional cell.", "The remaining notes are on the crystal's structure and ground state.", "In our tests on compounds of Rh, Ir, Pd, Pt or Au with oxygen or a halogen, the gap in r²SCAN was typically 30 to 50% narrower than HSE06's, which may itself be too wide."], "caution": "Some of these results are doubtful; see the notes after them.", "structure": {"cell": {"a": 15.305, "b": 4.569, "c": 11.223}, "sites": [["Na", "4a", 0.0849, 0.2259, 0], ["Na", "4a", 0.1668, 0.7316, 0.3489], ["Pd", "4a", 0.1243, 0.5002, 0.6741], ["N", "4a", 0.0018, 0.4181, 0.7342], ["N", "4a", 0.1021, 0.217, 0.5355], ["N", "4a", 0.1472, 0.7784, 0.814], ["N", "4a", 0.2466, 0.5902, 0.6155], ["O", "4a", 0.0085, 0.7186, 0.3285], ["O", "4a", 0.0561, 0.0001, 0.5551], ["O", "4a", 0.0629, 0.5046, 0.177], ["O", "4a", 0.1155, 0.7348, 0.914], ["O", "4a", 0.1375, 0.2478, 0.4369], ["O", "4a", 0.1904, 1.0021, 0.7949], ["O", "4a", 0.1885, 0.0057, 0.1708], ["O", "4a", 0.2436, 0.2437, 0.0256]], "relaxed_in": "r²SCAN", "starting_structure": "a measured one from the Crystallography Open Database"}, "values": {"electron_mass_mₑ": 4.3, "electron_masses_by_direction_mₑ": {"along b": 1.7, "along c": 14, "along a": 29}, "electron_density_of_states_mass_mₑ": 5.4, "effective_density_of_conduction_states_at_300_K_per_cm3": 3.1e+20, "conduction_bottom_at": "Γ", "distance_to_the_next_conduction_band_eV": 0.0, "hole_mass_mₑ": 16, "hole_masses_by_direction_mₑ": {"along b": 8.2, "along c": 19, "along a": "over 50"}, "hole_density_of_states_mass_mₑ": 15, "effective_density_of_valence_states_at_300_K_per_cm3": 1.5e+21, "valence_top_at": "zone-boundary point k = (0, 0.5, 0.5)", "distance_to_the_next_valence_band_eV": 0.0}, "ground_state": {"method": "r²SCAN", "program": "dft", "energy_above_hull_meV_per_atom": 88, "magnetic_order": "none"}, "notes_on_the_results": {"notes": ["Holes, whose edge lies at the zone-boundary point k = (0, 0.5, 0.5): 8.22 mₑ along b, 18.8 along c and 91 along a, with a harmonic mean of 16.1. Their density-of-states mass, with all bands and valleys, is 15.2 mₑ. Two bands meet at the edge, to within 5 meV."], "on_the_method": {"known_error": "We have no test on bands as narrow as its electrons' and holes', whose masses depend strongly on the functional, and whose real carriers often hop as small polarons."}}, "run_times": {"this_property": ["r²SCAN single point with band energies, 6 runs (60 atoms, 12 k-points): from 15 s (bands at 1 k-point) to 7.3 min (bands at 320 k-points) on 16 vCPUs, summing to 20 min.", "BoltzTraP2, band interpolation and Boltzmann transport (60 atoms, 12 bands, 261 irreducible k-points): 3 s on 4 vCPUs (AMD EPYC).", "Together these used 5.4 vCPU-hours."]}}